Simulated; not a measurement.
{"title": "CH₃* → CH₃(g), at a surface Si atom at a step's edge on otherwise H-covered 4H-SiC(000-1) with bilayer steps", "sort": "desorption of a radical", "process": "epitaxy on 4H-SiC from the vapour, or its doping, pretreatment or contamination", "equation": "CH₃* → CH₃(g)", "surface": "H-covered 4H-SiC(000-1) with bilayer steps: the face that ends in C, with a strip of the top bilayer, four zigzag chains wide, that runs along ⟨11-20⟩ and repeats every eight. The slab is two atomic layers thinner between the strips. The site is at the edge that ends in atoms with one dangling bond each. At the other edge, a top atom of Si is bonded to the lower terrace, and one of C bears two H. The terraces are far narrower than an off-axis wafer's, and only one of the polytype's two sorts of bilayer is on top. Each dangling bond bears H, except at the reacting site. The site is two neighbouring atoms of a step's edge (Si and Si), of which the first bears CH₃ and the second H. The step takes place at the first of those two atoms. In the equation, * marks a group on the surface.", "series": [{"series": "desorption of a radical, as the face changes (reaction: CH₃* → CH₃(g); crystal: 4H-SiC; cover of the other sites: H; other atom's group: H)", "what_changes": "the face", "here": "(000-1) with bilayer steps, at a surface Si atom at a step's edge"}, {"series": "desorption of a radical, as the reaction changes (crystal: 4H-SiC; face: (000-1) with bilayer steps; cover of the other sites: H; other atom's group: H; at a surface Si atom at a step's edge)", "what_changes": "the reaction", "here": "CH₃* → CH₃(g)"}], "method": {"slab": "The slab has 6 atomic layers, and was built at the bulk's r²SCAN+rVV10 lattice constants. Its lowest two layers are held, as is the underside's ending of H. The top's reconstruction and cover were chosen, and weren't tested against others. For this record DFT relaxed all but the 96 held atoms of the slab's 235 (Si₈₀C₈₁H₇₄), in a periodic cell of 12.30 by 21.30 Å at 90° (2.62 nm²) that is 22.5 Å high.", "dft": "Plane-wave PAW DFT in our DFT code, with a cutoff of 510 eV (around which the plane waves fade out), the single k-point (0.25, 0.25), Gaussian smearing of 0.02 eV and a dipole correction. Each gas is one molecule in a box, at the same cutoff. Structures were converged on r²SCAN+rVV10's own forces, to 0.03 eV/Å unless a doubt says otherwise, by our optimiser, in which a learned potential only chooses the next point. Each energy is then a single point with a search for lower electronic states, magnetic ones included. The values in HSE06-D3(BJ), rev-vdW-DF2, RPBE and ωB97M-V are such single points on r²SCAN+rVV10's structures, and not those methods' own minima or saddles. RPBE has no dispersion term, so can put a state that dispersion binds, as it does a large adsorbed molecule, far too high.", "search": "Where a state's sites or forms were searched, that was done with the potential PET-MAD (PET-MAD-S 1.6, learned from r²SCAN without spin), with D3(BJ) added. DFT relaxed the lowest few, and its lowest is given, passing over any that were seen to have split or swapped atoms. A lower form may exist."}, "known_errors": ["Too few measurements were found to check this sort of step. Against the measured barrier to methyl's desorption from GaAs(001), whose face and coverage needn't be ours, r²SCAN+rVV10 was 0.37 eV too low (19% of its size). On the same structures the error was 0.26 eV (13%) in HSE06-D3(BJ), 0.36 eV (18%) in rev-vdW-DF2, 0.74 eV (38%) in RPBE.", "On our structures, mostly of non-metals, VASP's single points repeated 133 of r²SCAN+rVV10's barriers to 0.008 eV on average (1% of their mean size), and 159 reaction energies to 0.012 eV (1%). A finer k-mesh moved such values by under 0.01 eV on average (under 1%), and by 0.17 eV at most.", "Energies are electronic ones, extrapolated to no smearing, with no zero-point, thermal or entropy terms and no spin–orbit coupling. They hold for this slab and coverage, and the slab's size wasn't varied for this case."], "values": [{"quantity": "desorption energy", "definition": "The energy that it takes to break the Si–C bond and carry the radical to the gas, with the surface relaxed before and after. No path between the two was calculated.", "eV": {"r²SCAN+rVV10": 3.53, "HSE06-D3(BJ)": 3.77, "rev-vdW-DF2": 3.65, "RPBE": 3.08, "ωB97M-V": 3.99}, "agreement": "The slab's 4 methods with dispersion agree on the sign, and span 0.46 eV, or 13% of r²SCAN+rVV10's value. RPBE, without dispersion, has the same sign as r²SCAN+rVV10."}], "states": {"about": "All of these are r²SCAN+rVV10's, unless a key names another method. An atom's number is its place in the cell, and a bonded neighbour is any atom within about 1.3 times the sum of the covalent radii, which at a saddle can be a mere contact. Atoms' moments are Hirshfeld's. A slab's gap and edges are those of the whole thin slab at its k-points, surface states and underside included, so they aren't the material's own. Those points omit Γ, so they can overstate even the slab's gap, and serve only to compare states. Where a molecule has no bound empty level, its LUMO is a state of its box. The dipole is the whole cell's, and is positive where its positive end is on top.", "each": [{"state": "the surface before", "formula": "Si₈₀C₈₁H₇₄", "forms_relaxed_by_dft": 2, "bonded_neighbours_Å": {"Si19": "C3 1.87, C2 1.87, C232 1.89, C47 1.91", "C232": "H235 1.09, H233 1.09, H234 1.10, Si19 1.89"}, "bader_charges_e": {"Si19": 2.9, "C232": -0.72}, "gap_eV": {"r²SCAN+rVV10": 3.29, "HSE06-D3(BJ)": 3.89}, "band_edges_from_the_vacuum_eV": {"r²SCAN+rVV10": {"highest_filled": -4.52, "lowest_empty": -1.23}, "HSE06-D3(BJ)": {"highest_filled": -4.92, "lowest_empty": -1.02}}, "dipole_e_Å": 2.52, "positions_Å": "C2 4.60 9.75 13.12; C3 7.70 9.75 13.12; Si19 6.15 8.85 12.57; C47 6.15 8.86 10.67; C232 6.15 7.25 13.57; H233 7.04 6.64 13.45; H234 6.14 7.59 14.61; H235 5.27 6.62 13.44"}, {"state": "the surface after", "formula": "Si₈₀C₈₀H₇₁", "forms_relaxed_by_dft": 2, "bonded_neighbours_Å": {"Si19": "C2 1.87, C3 1.87, C47 1.88"}, "bader_charges_e": {"Si19": 2.14}, "moments_muB": {"cell": 1.0, "Si19": 0.58}, "gap_eV": {"r²SCAN+rVV10": 1.86, "HSE06-D3(BJ)": 2.3}, "band_edges_from_the_vacuum_eV": {"r²SCAN+rVV10": {"highest_filled": -3.76, "lowest_empty": -1.9}, "HSE06-D3(BJ)": {"highest_filled": -4.06, "lowest_empty": -1.76}}, "dipole_e_Å": 2.49, "positions_Å": "C2 4.61 9.73 13.13; C3 7.69 9.73 13.13; Si19 6.15 8.87 12.50; C47 6.15 8.88 10.62"}, {"state": "CH₃ in the gas", "formula": "CH₃", "bonded_neighbours_Å": {"C1": "H4 1.08, H3 1.08, H2 1.08"}, "bader_charges_e": {"C1": -0.1}, "moments_muB": {"molecule": 1.0, "C1": 0.82}, "homo_lumo_gap_eV": {"r²SCAN+rVV10": 3.84, "HSE06-D3(BJ)": 4.4}}]}, "run_times": ["relaxations with the learned potential PET-MAD and D3(BJ), 2 runs (231 to 235 atoms): 40 to 48 s each on 8 vCPUs (Intel Xeon).", "r²SCAN+rVV10 relaxation in our DFT code, with the learned potential PET-MAD choosing the steps, 4 runs (231 to 235 atoms): 102 to 331 s each on 16 vCPUs (AMD EPYC).", "r²SCAN+rVV10 single point in our DFT code, with a search for lower electronic states, 4 runs (231 to 235 atoms): 145 to 281 s each on 16 vCPUs (AMD EPYC).", "rev-vdW-DF2 single point in our DFT code, with a search for lower electronic states, 2 runs (231 to 235 atoms): 85 to 137 s each on 16 vCPUs (AMD EPYC).", "RPBE single point in our DFT code, with a search for lower electronic states, 2 runs (231 to 235 atoms): 76 to 97 s each on 16 vCPUs (AMD EPYC).", "HSE06-D3(BJ) single point in our DFT code, with a search for lower electronic states, 2 runs (231 to 235 atoms): 22 to 31 s each on one H200.", "ωB97M-V single point in our DFT code, with a search for lower electronic states, 2 runs (231 to 235 atoms): 75 to 77 s each on one H200.", "r²SCAN+rVV10 relaxation of a molecule in our DFT code, with the learned potential PET-MAD choosing the steps (4 atoms): 38 s on 8 vCPUs (AMD EPYC).", "r²SCAN+rVV10 single point of a molecule in our DFT code, with a search for lower electronic states (4 atoms): 19 s on 8 vCPUs (AMD EPYC).", "rev-vdW-DF2 single point of a molecule in our DFT code, with a search for lower electronic states (4 atoms): 12 s on 8 vCPUs (AMD EPYC).", "RPBE single point of a molecule in our DFT code, with a search for lower electronic states (4 atoms): 8 s on 8 vCPUs (AMD EPYC).", "HSE06-D3(BJ) single point of a molecule in our DFT code, with a search for lower electronic states (4 atoms): 12 s on 8 vCPUs (AMD EPYC).", "ωB97M-V single point of a molecule in our DFT code, with a search for lower electronic states (4 atoms): 27 s on 8 vCPUs (AMD EPYC)."]}